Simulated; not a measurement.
{"formula": "NdNi2Al3", "space_group": "P6/mmm", "property": "relaxed structure and formation energy", "method": {"name": "r²SCAN", "program": "our DFT code", "known_error": "On compounds of trivalent lanthanides with 4f in the core in our tests, it missed measured volumes by 1.5% and five formation enthalpies by 0.1 eV per atom on average. Its competing phases and elements may have used one too. Put on one zero, their energies agreed within 0.13 meV per atom in nine of ten, but about one magnetic run in fifty ended in another state."}, "notes": ["A learned potential took the relaxation's first steps, and DFT finished it. No distortion of lower symmetry was looked for, except any that an order of spins or orbitals brings, so the crystal may be unstable against one.", "The hull is built from a list of measured and predicted phases of these elements, in the same method. Most of those were relaxed by a learned potential and then loosely by DFT, which in a few left the potential's cell as it was.", "The states at the Fermi level are averaged over about 0.1 eV.", "The formation energy is relative to double hcp Nd, ferromagnetic fcc Ni and fcc Al.", "The relaxed crystal is itself among the listed phases, one from the Materials Project.", "Nd is calculated as trivalent, with its 4f electrons held in the core, so their moment and levels are left out. Its PAW file is pslibrary's, regenerated with an added f projector that was set by agreement with VASP.", "Holding 4f in the core leaves false steps in formation energy from one lanthanide to the next. The energy above the hull mostly cancels these steps. A frozen 4f shell overstates the lanthanides' contraction. In our r²SCAN tests against measured cells, insulators' volumes were typically 2% too large with Pr or Nd and 1 to 2% too small with Dy to Tm, against 0.5% too large with Y, La or Lu."], "values": {"formation_energy_eV_per_atom": -0.624, "energy_above_hull_meV_per_atom": 28, "band_gap_eV": 0.0, "states_at_fermi_level_per_eV_per_atom": 0.56, "unenhanced_sommerfeld_coefficient_mJ_per_K2_per_mol_of_atoms": 1.31, "density_g_per_cm3": 5.81, "volume_Å3_per_atom": 16.33, "magnetic_order_without_4f_moments": "none", "dimensions_of_bonding": 3, "is_polar": false, "nearest_neighbours_Å": {"Ni–Al": 2.52, "Nd–Ni": 3.07}, "neighbours": {"Nd": "6 Ni at 3.07 Å and 12 Al at 3.33 Å", "Ni": "6 Al at 2.52 Å, 3 Ni at 3.07 Å and 3 Nd at 3.07 Å", "Al": "4 Ni at 2.52 Å, 4 Al at 2.66 Å and 4 Nd at 3.33 Å [icosahedron]"}, "lowest_mixture_of_other_formulas": [{"formula": "NdNiAl2", "space_group": "Cmcm", "share_of_atoms": 0.667, "formation_energy_eV_per_atom": -0.625, "structure_is_from": "the Materials Project"}, {"formula": "NiAl", "space_group": "Pm-3m", "share_of_atoms": 0.333, "formation_energy_eV_per_atom": -0.676, "structure_is_from": "the Materials Project"}], "energy_above_that_mixture_meV_per_atom": 18}, "structure": {"cell": {"a": 5.316, "c": 4.002}, "sites": [["Nd", "1a", 0, 0, 0], ["Ni", "2c", "1/3", "2/3", 0], ["Al", "3g", 0.5, 0, 0.5]], "relaxed_in": "r²SCAN", "before_relaxation": {"source": "a calculated one from the Materials Project", "space_group": "P6/mmm", "cell": {"a": 5.31, "c": 4.002}, "sites": [["Nd", "1a", 0, 0, 0], ["Ni", "2c", "1/3", "2/3", 0], ["Al", "3g", 0.5, 0, 0.5]]}}, "notes_on_the_results": {"notes": ["The crystal lies 28 meV per atom above another structure of this formula, one built by analogy with a form of LaNi₂Al₃, in space group Cmcm. That structure has a formation energy of −0.653 eV per atom and 16.5 Å³ per atom, and is listed with 12 atoms in its primitive cell. On its own mesh of k-points, that structure's gap is zero in r²SCAN.", "No lower state came from starting with parallel or opposed spins."]}, "run_times": {"relaxation_and_ground_state": ["The learned potential PET-OMat, first guess at the structure, which DFT may not use (6 atoms): 8 s on 4 vCPUs (Intel Xeon).", "Our DFT code, r²SCAN single point, 12 runs: from 5 s (6 atoms, 432 k-points, light settings) to 14 s (12 atoms, 245 k-points, spin-polarised, light settings) on 4 vCPUs (AMD EPYC), summing to 1.7 min.", "Our DFT code, r²SCAN single point, 2 runs (12 atoms, spin-polarised, light settings): 10 s (216 k-points) and 10 s (240 k-points) on 16 vCPUs (AMD EPYC).", "Our DFT code, r²SCAN relaxation (6 atoms, 490 k-points, 5 steps): 12 s on 4 vCPUs (AMD EPYC).", "Our DFT code, r²SCAN relaxation (6 atoms, 1,200 k-points, 4 steps): 9 s on 16 vCPUs (AMD EPYC).", "Our DFT code, r²SCAN single point with band energies (6 atoms, 640 k-points, bands at 192 k-points): 13 s on 4 vCPUs (AMD EPYC).", "Together these used 17 vCPU-minutes."]}}